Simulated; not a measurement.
{"formula": "LaPd4CuZn2", "space_group": "R-3m", "property": "electric field gradients and quadrupole couplings", "method": {"name": "r²SCAN", "program": "our DFT code", "known_error": "In our tests on 74 crystals, 83 quadrupole couplings of various elements lay typically 10% from the measured ones, and within 25% four times in five, though small ones can be far off."}, "notes": ["The gradients are for atoms at rest. Vzz is the tensor's principal value of largest size. A coupling is the size of eQVzz/h, for the isotope's tabulated quadrupole moment Q (Stone, IAEA, INDC(NDS)-0833, 2021). A site's number counts its element's sites in the structure's order."], "caution": "Some of these results are doubtful; see the notes after them.", "structure": {"cell": {"a": 4.263, "c": 25.832}, "sites": [["La", "3a", 0, 0, 0], ["Pd", "6c", 0, 0, 0.1303], ["Pd", "6c", 0, 0, 0.4026], ["Cu", "3b", 0, 0, 0.5], ["Zn", "6c", 0, 0, 0.233]], "relaxed_in": "r²SCAN", "starting_structure": "a calculated one from the Alexandria database"}, "values": {"sites": {"La": {"Vzz_1e21_V_per_m2": -13.2, "asymmetry": 0.0, "isotope": "139La", "quadrupole_coupling_size_MHz": 65.8, "highest_NQR_line_MHz": 14.1}, "Pd1": {"Vzz_1e21_V_per_m2": 2.07, "asymmetry": 0.0, "isotope": "105Pd", "quadrupole_coupling_size_MHz": 33.0, "highest_NQR_line_MHz": 9.89}, "Pd2": {"Vzz_1e21_V_per_m2": 2.52, "asymmetry": 0.0, "isotope": "105Pd", "quadrupole_coupling_size_MHz": 40.3, "highest_NQR_line_MHz": 12.1}, "Cu": {"Vzz_1e21_V_per_m2": 0.03}, "Zn": {"Vzz_1e21_V_per_m2": 3.56, "asymmetry": 0.0, "isotope": "67Zn", "quadrupole_coupling_size_MHz": 10.5, "highest_NQR_line_MHz": 3.15}}}, "ground_state": {"method": "r²SCAN", "program": "our DFT code", "energy_above_hull_meV_per_atom": 85, "magnetic_order": "none"}, "notes_on_the_results": {"notes": ["At Cu, a coarser mesh of k-points changes the gradient by 105%.", "By Löwdin's projections, Cu's d orbitals hold 9.80 electrons, and dxy + dx²−y² − (dxz + dyz)/2 − dz² is +0.01, with z along the axis of Vzz. These counts move charge from anions to cations, so they compare only between sites with like neighbours, and to about 0.03 electron. A positive imbalance makes Vzz more positive, but uneven p orbitals, which aren't counted, often outweigh it.", "The gradient at Pd1 and Pd2 is what is left of large parts that cancel. In our repeats of gradients over 0.3 × 10²¹ V/m² that passed our other checks, our DFT code's and VASP's sizes differed by over a quarter at 3 of 36 sites of Pd and 12 of 55 of Pt.", "At La, Pd1, Pd2 and Zn, a coarser mesh of k-points may change the gradient by up to a quarter, or by 0.04 × 10²¹ V/m² where it is small.", "At Cu the asymmetry comes out as 0.00, with Vzz along c (towards a neighbouring Pd), and 63Cu's coupling and highest NQR line as 0.157 and 0.078 MHz. Only Vzz is given as a value, and it shows only that the gradient is near zero, since in a metal so small a one may be mostly the k-mesh's noise."]}, "run_times": {"this_property": ["Our DFT code, r²SCAN single point with electric field gradients (8 atoms, 3,200 k-points): 40 s on 16 vCPUs (Intel Xeon).", "Our DFT code, r²SCAN single point with electric field gradients (8 atoms, 1,350 k-points): 60 s on 4 vCPUs (Intel Xeon).", "Our DFT code, r²SCAN single point (8 atoms, 722 k-points): 50 s on 4 vCPUs (Intel Xeon).", "Together these used 18 vCPU-minutes."]}}